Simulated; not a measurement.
{"formula": "CsKCd2Sb2", "space_group": "P-3m1", "property": "relaxed structure and formation energy", "method": {"name": "r²SCAN+rVV10", "program": "dft"}, "notes": ["A learned potential took the relaxation's first steps, and DFT finished it. No distortion of lower symmetry was looked for, except any that an order of spins or orbitals brings, so the crystal may be unstable against one.", "The values with spin–orbit coupling rest on a further run, with no atom moved. All the others leave it out.", "The hull is built from a list of measured and predicted phases of these elements, in the same method. Most of those were relaxed by a learned potential and then loosely by DFT, which in a few left the potential's cell as it was.", "The formation energy is relative to bcc Cs, bcc K, hcp Cd and rhombohedral Sb.", "Our list of phases has no other structure of this formula, so none was compared.", "Without spin–orbit coupling, a narrow gap in r²SCAN+rVV10 of a compound of Sb, Te, Hg or Tl can be too wide as well as too narrow.", "With spin–orbit coupling a gap in r²SCAN+rVV10 is usually too narrow, so it needn't be nearer the real one than the gap without."], "caution": "Some of these results are doubtful; see the notes after them.", "structure": {"cell": {"a": 4.832, "c": 10.822}, "sites": [["Cs", "1a", 0, 0, 0], ["K", "1b", 0, 0, 0.5], ["Cd", "2d", "1/3", "2/3", 0.2767], ["Sb", "2d", "1/3", "2/3", 0.7319]], "relaxed_in": "r²SCAN+rVV10", "before_relaxation": {"source": "a calculated one from the Alexandria database", "space_group": "P-3m1", "cell": {"a": 4.898, "c": 11.208}, "sites": [["Cs", "1a", 0, 0, 0], ["K", "1b", 0, 0, 0.5], ["Cd", "2d", "1/3", "2/3", 0.2756], ["Sb", "2d", "1/3", "2/3", 0.7351]]}}, "values": {"formation_energy_eV_per_atom": -0.505, "energy_above_hull_meV_per_atom": 21, "cohesive_energy_eV_per_atom": 2.16, "band_gap_eV": 0.53, "gap_is_direct": true, "least_direct_gap_eV": 0.53, "density_g_per_cm3": 4.86, "volume_Å3_per_atom": 36.47, "magnetic_order": "none", "formation_energy_with_spin_orbit_eV_per_atom": -0.507, "band_gap_with_spin_orbit_eV": 0.34, "least_direct_gap_with_spin_orbit_eV": 0.34, "dimensions_of_bonding": 3, "is_polar": false, "nearest_neighbours_Å": {"Cd–Sb": 2.79, "K–Cd": 3.69, "Cs–Sb": 4.02}, "neighbours": {"Cs": "6 Sb at 4.02 Å, 6 Cd at 4.09 Å and 6 Cs at 4.83 Å", "K": "6 Cd at 3.69 Å and 6 Sb at 3.75 Å", "Cd": "3 Sb at 2.79 Å, 3 K at 3.69 Å and 3 Cs at 4.09 Å", "Sb": "3 Cd at 2.79 Å, 3 K at 3.75 Å and 3 Cs at 4.02 Å"}, "lowest_mixture_of_other_formulas": [{"formula": "CsCdSb", "space_group": "P4/nmm", "share_of_atoms": 0.5, "formation_energy_eV_per_atom": -0.534, "structure_is_by_analogy": true}, {"formula": "KCdSb", "space_group": "Pnma", "share_of_atoms": 0.5, "formation_energy_eV_per_atom": -0.52, "structure_is_by_analogy": true}], "energy_above_that_mixture_meV_per_atom": 21}, "notes_on_the_results": {"notes": ["With a gap as narrow as this crystal's, r²SCAN+rVV10 can put the wrong valley lowest, as it does in Ge.", "No moments survive from a start with parallel spins.", "The band gap is direct, at Γ."], "on_the_method": {"known_error": "On compounds with a large volume per atom in our tests, it missed measured formation enthalpies by 0.06 eV per atom and volumes by 1.7% on average. Its competing phases and elements may have used any of our builds. Put on one zero, their energies agreed within 0.13 meV per atom in nine of ten, but about one magnetic run in fifty ended in another state."}}, "run_times": {"relaxation_and_ground_state": ["The learned potential PET-MAD, first guess at the structure, which DFT may not use (6 atoms): 9 s on 4 vCPUs (Intel Xeon).", "r²SCAN+rVV10 single point, 3 runs (6 atoms): from 8 s (75 k-points) to 20 s (256 k-points) on 4 vCPUs (Intel Xeon), summing to 45 s.", "r²SCAN+rVV10 relaxation (6 atoms, 108 k-points, 6 steps): 30 s on 4 vCPUs (Intel Xeon).", "r²SCAN+rVV10 relaxation (6 atoms, 243 k-points, 4 steps): 10 s on 16 vCPUs (Intel Xeon).", "r²SCAN+rVV10 single point with band energies, 2 runs (6 atoms, 144 k-points): 9 s (bands at 4 k-points) and 35 s (bands at 99 k-points) on 4 vCPUs (Intel Xeon).", "r²SCAN+rVV10+SOC single point with band energies, 2 runs (6 atoms, 75 k-points): 5 s (with a search for the band edges over many further k-points) and 10 s (bands at 7 k-points) on 16 vCPUs.", "Together these used 15 vCPU-minutes."]}}